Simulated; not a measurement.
{"reaction": "Mg(NEt2)2 → MgH(NEt2) + EtN=CHMe", "what": "β-Hydride elimination from NEt2 in bis(diethylamido)magnesium, in the gas", "ligands": {"NEt2": "diethylamido"}, "about": "Each species is calculated as one uncharged molecule in vacuum, in its lowest form found, whatever its form in a real solid, liquid or vapour. Molecules are chosen to fill series, and some have never been made.", "series": ["β-Hydride elimination from NEt2 in M(NEt2)2, in the gas", "β-Hydride elimination from X in MgX2, in the gas"], "method": {"program": "The DFT code, in Gaussian basis sets, with all electrons and scalar relativity (X2C).", "structures": "Shapes, conformers and spins were searched with the learned potential OrbMol-v2. The lowest few of each spin were then relaxed in PBE0-D3(BJ), which also gave the harmonic vibrations. That used x2c-TZVPPall on C and H, and the energies' basis on other atoms.", "energies": "Single points on those structures, each with a search for lower electronic states, in x2c-TZVPPall (quadruple zeta from K on) with added diffuse functions, and with no counterpoise correction. Open shells are unrestricted, and so is a singlet where that lowers it. Each species has the spin that is lowest in ωB97M-V, which is the main method. ωB97M(2) is a double hybrid.", "CCSD(T)": "On restricted Hartree–Fock orbitals, in x2c-TZVPPall, plus MP2's change on going to x2c-QZVPPall with added diffuse functions. Hf to Hg instead have cc-pwCVTZ-PP and cc-pwCVQZ-PP, with core potentials. The valence is correlated, with any shells just under it, and the rest is frozen. It isn't extrapolated to a complete basis.", "thermal_terms": "An ideal gas at 1 bar, of rigid rotors with PBE0-D3(BJ)'s unscaled harmonic vibrations. The entropy of modes under about 100 cm⁻¹ is damped by Grimme's formula. Only one conformer counts, so entropies and free energies of floppy molecules are rough. All the methods share these terms, and the spin–orbit shift.", "charges_and_bond_orders": "Intrinsic charges and spin populations come from the DFT code's own form of intrinsic atomic orbitals, and bond orders are Wiberg–Mayer indices in similar orbitals.", "spin_orbit_coupling": "Only degenerate radicals' first-order lowering is counted, from their PBE0 orbitals, or for a free atom from the DFT code's built-in PBE atom."}, "check_against_measurements": "This kind of step is unchecked, as the check had no such case. On 16 measured enthalpies of reductive elimination (of H2, CH4, SiH4 or a halogen, mostly from groups 13 and 14), ωB97M-V is off by a mean of 11 kJ/mol (3.7%), and passes the marks that were set beforehand.", "check_of_the_search": "Of 139 random reactions that were searched again, with 2.5 times the effort and other random starts, 0 of 263 species and 2 of 32 saddles came out over 4 kJ/mol lower. The largest fall in a barrier was 41 kJ/mol (13%). The reaction enthalpies moved by a mean of 0.1 kJ/mol (0.04%). That leaves out 1 whose repeat hadn't ended.", "products_less_reactants": {"enthalpy_at_298_K_kJ_per_mol": {"ωB97M-V": 127.2, "PBE0-D3(BJ)": 138.6, "r²SCAN-D4": 133.3, "ωB97M(2)": 128.3, "CCSD(T)": 132.8}, "agreement": "The 5 values agree on its sign. They span 11 kJ/mol, or 9% of ωB97M-V's.", "its_parts_kJ_per_mol": {"ωB97M-V electronic energy": 145.8, "spin–orbit shift": 0.0, "PBE0-D3(BJ) zero-point energy": -18.9, "heating to 298 K": 0.3}, "PBE0-D3(BJ)_entropy_at_298_K_J_per_mol_K": 180, "ωB97M-V_Gibbs_energy_at_1_bar_kJ_per_mol": {"298 K": 73, "500 K": 33, "700 K": -8}, "D3(BJ)_dispersion's_part_of_PBE0's_value_kJ_per_mol": 15.9}, "barrier": {"path": "One step, in the reactant's spin, in which a hydrogen moves from the ligand's β carbon to the centre, through a four-membered ring. No other mechanism was searched, and one may be faster.", "search": "It's the lowest found in 48 tries with the learned potential OrbMol-v2, refined in PBE0-D3(BJ). Only the potential's own saddle, which lies close by, was followed downhill to both sides.", "check_against_measurements": "This reaction counts as unchecked, as the check had too few cases like it. A check on 9 measured activation energies (of β-hydride elimination from alkyls of B, Al and Ga, and of the decay of SiH4, Si2H6 and GeH4) missed its marks, as only 5 gave a saddle in PBE0. With ωB97M-V added for such saddles, 9 of the same cases give one, and ωB97M-V is off by a mean of 10 kJ/mol (6.3%), and most on Si2H6, whose saddle lies under its products. Its changes between like molecules are 83% off, and too few are clear for a verdict.", "notes": ["In enthalpy the saddle lies below the separate products, so parting those takes more than this barrier."], "from_the_separate_reactants_to_the_saddle_without_tunnelling": {"enthalpy_at_298_K_kJ_per_mol": {"ωB97M-V": 125.3, "PBE0-D3(BJ)": 123.3, "r²SCAN-D4": 110.4, "ωB97M(2)": 128.7, "CCSD(T)": 127.8}, "agreement": "The 5 values agree on its sign. They span 18 kJ/mol, or 15% of ωB97M-V's.", "its_parts_kJ_per_mol": {"ωB97M-V electronic energy": 141.3, "spin–orbit shift": 0.0, "PBE0-D3(BJ) zero-point energy": -14.7, "heating to 298 K": -1.3}, "PBE0-D3(BJ)_entropy_at_298_K_J_per_mol_K": -1, "ωB97M-V_Gibbs_energy_at_1_bar_kJ_per_mol": {"298 K": 126, "500 K": 125, "700 K": 124}, "D3(BJ)_dispersion's_part_of_PBE0's_value_kJ_per_mol": -1.8}, "saddle_in_PBE0-D3(BJ)": {"imaginary_wavenumber_cm⁻¹": 496, "breaking": [{"bond": "C–H", "length_Å": 1.834, "order": 0.31}, {"bond": "Mg–N", "length_Å": 2.095, "order": 0.12}], "forming": [{"bond": "Mg–H", "length_Å": 1.811, "order": 0.22}], "moving_hydrogen's_intrinsic_charge_e": -0.49, "centre's_intrinsic_charge_e": 1.56, "atoms_Å": "Mg 0.000 0.000 0.000; C -1.913 1.632 1.766; C -0.501 1.830 2.279; N 0.459 1.133 1.473; C 1.808 1.388 1.884; C 2.804 0.614 1.044; H -2.646 2.148 2.389; H -2.013 2.030 0.749; H -2.183 0.572 1.746; H -0.457 1.500 3.333; H -0.283 2.914 2.305; H 2.052 2.465 1.820; H 1.959 1.119 2.945; H 2.714 0.880 -0.015; H 2.640 -0.465 1.141; H 3.833 0.814 1.345; C -1.990 -0.498 -2.327; C -1.161 -1.443 -1.518; N -1.379 -1.560 -0.231; C -0.655 -2.633 0.422; C -1.135 -2.838 1.842; H -1.470 -0.186 -3.231; H -2.912 -1.014 -2.612; H -2.279 0.381 -1.749; H 0.428 -0.539 -1.675; H -0.712 -2.268 -2.079; H 0.434 -2.397 0.439; H -0.726 -3.565 -0.154; H -1.014 -1.921 2.423; H -0.570 -3.631 2.334; H -2.192 -3.107 1.851"}}, "rates": {"method": "Transition-state theory for this one path, with no tunnelling or recrossing. It's capped where the step or its reverse would outrun the collisions of hard spheres 5 Å across. It's the forward rate alone, in the high-pressure limit, so a small molecule at a reactor's pressure can be far slower, and a surface far faster. The rates aren't checked against measurements, and an error of 10 kJ/mol changes one 8-fold at 300 °C. The methods share their entropies, whose error can be tenfold too, and isn't in the spread.", "200 °C": {"log10_of_the_rate_per_s": {"ωB97M-V": -0.8, "PBE0-D3(BJ)": -0.6, "r²SCAN-D4": 0.8, "ωB97M(2)": -1.2, "CCSD(T)": -1.1}, "spread_across_methods_in_powers_of_ten": 2.0, "in_ωB97M-V": {"set_by": "the saddle", "ΔH_kJ_per_mol": 125, "log10_of_the_prefactor_of_exp(−ΔH/RT)_per_s": 13.0}}, "300 °C": {"log10_of_the_rate_per_s": {"ωB97M-V": 1.7, "PBE0-D3(BJ)": 1.9, "r²SCAN-D4": 3.1, "ωB97M(2)": 1.4, "CCSD(T)": 1.5}, "spread_across_methods_in_powers_of_ten": 1.7, "in_ωB97M-V": {"set_by": "the saddle", "ΔH_kJ_per_mol": 125, "log10_of_the_prefactor_of_exp(−ΔH/RT)_per_s": 13.1}}, "400 °C": {"log10_of_the_rate_per_s": {"ωB97M-V": 3.5, "PBE0-D3(BJ)": 3.7, "r²SCAN-D4": 4.7, "ωB97M(2)": 3.2, "CCSD(T)": 3.3}, "spread_across_methods_in_powers_of_ten": 1.4, "in_ωB97M-V": {"set_by": "the saddle", "ΔH_kJ_per_mol": 125, "log10_of_the_prefactor_of_exp(−ΔH/RT)_per_s": 13.2}}}, "species": [{"species": "Mg(NEt2)2", "name": "bis(diethylamido)magnesium", "formula": "C8H20MgN2", "spin": "singlet", "starts_relaxed": {"by the learned potential": 72, "by DFT, until clearly higher": 2}, "in_PBE0-D3(BJ)": {"bonds_to_the_centre": [{"ligand": "NEt2", "count": 2, "distances_Å": {"Mg–N": 1.909}, "bond_order": 0.39, "relaxed_force_constant_N_per_m": 251, "ligand's_intrinsic_charge_e": -0.79}], "angles_degrees": {"N–Mg–N": [180]}, "centre's_charge_e": {"intrinsic": 1.58, "Bader": 1.68}, "dipole_moment_D": 0.0, "highest_filled_level_eV": -5.26, "orbital_gap_eV": 4.88, "zero_point_energy_kJ_per_mol": 720.4, "entropy_at_298_K_J_per_mol_K": 525, "strongest_harmonic_infrared_bands_[cm⁻¹,km/mol]": [[1227, 355], [2921, 331], [2925, 544], [3010, 145], [3070, 144]], "atoms_Å": "Mg 0.000 0.000 0.000; C -1.772 1.587 1.885; C -0.408 2.248 1.867; N 0.495 1.547 1.003; C 1.806 2.127 0.965; C 2.714 1.362 0.024; H -2.477 2.116 2.527; H -2.207 1.562 0.879; H -1.701 0.559 2.260; H -0.022 2.291 2.901; H -0.528 3.301 1.555; H 1.769 3.182 0.642; H 2.267 2.144 1.969; H 2.323 1.387 -1.000; H 2.808 0.315 0.336; H 3.721 1.780 -0.006; C -0.185 -0.226 -3.022; C -0.567 -1.569 -2.434; N -0.495 -1.547 -1.003; C -0.831 -2.804 -0.400; C -0.758 -2.722 1.111; H -0.249 -0.220 -4.111; H -0.850 0.565 -2.655; H 0.846 0.036 -2.756; H 0.098 -2.343 -2.858; H -1.582 -1.833 -2.782; H -0.157 -3.609 -0.745; H -1.847 -3.128 -0.689; H 0.250 -2.441 1.439; H -0.997 -3.674 1.587; H -1.469 -1.981 1.495"}}, {"species": "MgH(NEt2)", "name": "(diethylamido)hydridomagnesium", "formula": "C4H11MgN", "spin": "singlet", "starts_relaxed": {"by the learned potential": 32, "by DFT, until clearly higher": 1}, "in_PBE0-D3(BJ)": {"bonds_to_the_centre": [{"ligand": "H", "count": 1, "distances_Å": {"Mg–H": 1.699}, "bond_order": 0.6, "relaxed_force_constant_N_per_m": 151, "ligand's_intrinsic_charge_e": -0.58}, {"ligand": "NEt2", "count": 1, "distances_Å": {"Mg–N": 1.911}, "bond_order": 0.34, "relaxed_force_constant_N_per_m": 250, "ligand's_intrinsic_charge_e": -0.82}], "angles_degrees": {"H–Mg–N": [180]}, "centre's_charge_e": {"intrinsic": 1.39, "Bader": 1.6}, "dipole_moment_D": 0.95, "highest_filled_level_eV": -5.44, "orbital_gap_eV": 5.1, "zero_point_energy_kJ_per_mol": 373.5, "entropy_at_298_K_J_per_mol_K": 374, "strongest_harmonic_infrared_bands_[cm⁻¹,km/mol]": [[319, 476], [1224, 160], [1629, 237], [2926, 156], [2930, 229]], "atoms_Å": "Mg 0.000 0.000 0.000; H -0.615 -1.551 0.319; C -0.729 2.575 1.430; C 0.294 2.916 0.365; N 0.692 1.744 -0.360; C 1.661 2.014 -1.382; C 2.046 0.744 -2.114; H -0.317 1.861 2.154; H -1.630 2.140 0.982; H -1.046 3.454 1.994; H 1.159 3.404 0.847; H -0.136 3.679 -0.308; H 2.574 2.471 -0.960; H 1.279 2.745 -2.115; H 1.171 0.291 -2.597; H 2.485 0.013 -1.425; H 2.783 0.928 -2.897"}}, {"species": "EtN=CHMe", "name": "N-ethylethanimine", "formula": "C4H9N", "smiles": "CC=NCC", "spin": "singlet"}], "run_times": ["search over shapes, conformers and spins, with the learned potential OrbMol-v2, 3 runs (14 to 31 atoms): 39 to 329 s each on 4 vCPUs (AMD EPYC).", "PBE0-D3(BJ) relaxations and vibrations, in the DFT code (31 atoms): 196 s on 16 vCPUs (AMD EPYC).", "single points in four functionals, with PBE0's charges and bond orders, in the DFT code, 2 runs (31 atoms): 127 to 181 s each on 16 vCPUs (AMD EPYC).", "PBE0-D3(BJ) relaxations and vibrations, in the DFT code (17 atoms): 74 s on 8 vCPUs (AMD EPYC).", "single points in four functionals, with PBE0's charges and bond orders, in the DFT code (17 atoms): 59 s on 8 vCPUs (AMD EPYC).", "PBE0-D3(BJ) relaxations and vibrations, in the DFT code (14 atoms): 23 s on 4 vCPUs (AMD EPYC).", "single points in four functionals, with PBE0's charges and bond orders, in the DFT code (14 atoms): 47 s on 4 vCPUs (AMD EPYC).", "CCSD(T) in a triple-zeta basis, and MP2 in a quadruple-zeta one, in the DFT code, 2 runs (31 atoms): 44 to 51 s each on one H200.", "CCSD(T) in a triple-zeta basis, and MP2 in a quadruple-zeta one, in the DFT code, 2 runs (14 to 17 atoms): 19 to 112 s each on 16 vCPUs (AMD EPYC, Intel Xeon).", "search for the saddle point, with the learned potential OrbMol-v2 (31 atoms): 816 s on 4 vCPUs (AMD EPYC).", "PBE0-D3(BJ) saddle search and vibrations, in the DFT code (31 atoms): 138 s on 16 vCPUs (AMD EPYC)."]}